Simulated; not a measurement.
{"formula": "Mn3SbTe3", "space_group": "P6_3/m", "property": "magnetocrystalline anisotropy and orbital moments", "method": {"name": "r²SCAN with spin–orbit coupling, in the projected form, by second variation, summed by tetrahedra, without the spins' canting", "program": "dft", "known_error": "On 20 ferromagnetic metals in our tests, given their measured structures and orders, it had the measured easy direction for 16 and the anisotropy constant within a factor of two for 10, but another order can reverse its sign. r²SCAN has no unique form for spins that can tilt. On 60 random magnets with small cells, in the DFT code but with smearing, older PAW data and coarser k-meshes, the spin–orbit part in its multicollinear form, which we trust less, differed from the projected form's by a median of 21%, and had the other sign for 6."}, "notes": ["In the calculated order, spins are opposed in all of the Mn–Mn pairs at 3.35 Å and in none at 3.60 Å. The real crystal's pattern can be another.", "The anisotropy is for 0 K, and includes the dipolar energy. We haven't tested the orbital moments against measurements.", "The remaining notes are on the crystal's structure and ground state.", "r²SCAN+rVV10 can give a metal moments that are too large, or that the real one lacks, and can choose the wrong order.", "r²SCAN's large moments on Mn made several metals' volumes over 5% too large in our tests."], "caution": "The crystal's structure or ground state is in some doubt; see the notes after the results.", "values": {"anisotropy_constant_MJ_per_m3": 1.95, "anisotropy_energy_meV_per_magnetic_atom": 0.77, "easy_axis": "c", "direction_is_clear_of_the_k_point_error": true, "orbital_moments_μB": {"spins along c": {"Mn": 0.041, "Sb": 0.053, "Te": 0.013}, "spins along a": {"Mn": 0.045, "Sb": 0.018, "Te": 0.005}}}, "structure": {"cell": {"a": 10.388, "c": 4.027}, "sites": [["Mn", "6h", 0.4829, 0.1198, 0.25], ["Sb", "2c", "1/3", "2/3", 0.25], ["Te", "6h", 0.3512, 0.2946, 0.25]], "relaxed_in": "r²SCAN+rVV10", "starting_structure": "a calculated one, made by putting other elements into a structure from the Materials Project or the Crystallography Open Database and relaxing it with the learned potential PET-OMat"}, "ground_state": {"method": "r²SCAN+rVV10", "program": "dft", "energy_above_hull_meV_per_atom": 127, "magnetic_order": "antiferromagnetic"}, "notes_on_the_results": {"notes": ["Spin–orbit coupling is added to the collinear state by second variation. In r²SCAN the spin moments within atomic spheres are Mn ±3.95, Sb ±0.36, Te ±0.07 μB. The magnetic atoms are taken to be those of Mn.", "The easy axis is c. Spins at right angles to it, along a, cost 0.77 meV per magnetic atom more, so K = 1.95 MJ/m³, to within about 0.12 from the k-points and how they are summed.", "In meV per magnetic atom, the energy along a less that along c is made of +0.65 from spin–orbit coupling in second variation with smearing, +0.09 from removing the smearing and +0.02 from the dipolar fields between the atoms (without a sample's shape). Half the change in each element's spin–orbit energy is Mn +0.06, Sb +0.06, Te +0.44. That splits what two elements cause together equally between them, and would add up to the first part if second order were exact.", "Orbital moments are means over a site's atoms, projected on orthogonalised (Löwdin) atomic orbitals, in second variation, and positive where parallel to the atom's spin.", "The dipolar part is summed over the spin density of the run without spin–orbit coupling. It leaves out each atom's field on itself, taking an atom to be all the points that lie nearest to it.", "In its projected form, r²SCAN sees the spin density only along the direction that is being tested, so a tilt of the spins away from that direction has no exchange field. Symmetry lets the spins cant when they lie along some of these directions. The projected form leaves out the energy of that canting, which can exceed the whole anisotropy, and reverse its sign.", "The finest k-mesh has 3,888 points. The directions' energies are summed on it by tetrahedra, which have no smearing but converge more slowly with the k-mesh. The density, the spin and orbital moments and the elements' shares have a Gaussian smearing of 0.1 eV. The PAW data and the cutoff, of 528 eV, are the defaults of the DFT code.", "The remaining notes are on the crystal's structure and ground state.", "Against the structure on which the magnetic orders were first compared, the lowest one's relaxation strains the crystal by up to 1.7% and shifts atoms by up to 0.12 Å."]}, "run_times": {"this_property": ["r²SCAN single point (14 atoms, 144 k-points, spin-polarised): 30 s on 8 vCPUs (Intel Xeon).", "NumPy and SciPy, dipolar sum over the spin density: 9 s on 8 vCPUs (Intel Xeon).", "r²SCAN single point with force-theorem magnetic anisotropy, continued from the converged state, 2 runs (14 atoms, 144 k-points, spin-polarised): 4.6 min (1,152-point k-mesh for the non-self-consistent bands) and 9.1 min (3,888-point k-mesh for the non-self-consistent bands) on 8 vCPUs (Intel Xeon).", "Together these used 1.9 vCPU-hours."]}}